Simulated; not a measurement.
{"formula": "CaSc2VO6", "space_group": "P1", "property": "refractive index and optical absorption", "method": {"name": "r²SCAN+U by independent particles, moved to HSE06's gap, without excitons, local fields, phonons or spin–orbit coupling", "program": "dft", "known_error": "We have no test on magnets, and in our tests on 54 other crystals with direct gaps over 1.2 eV, it missed the refractive index measured below the gap by 3% on average."}, "notes": ["The onsets share the error of HSE06's gap. In our tests on seven magnetic oxides of Ti or V, HSE06's gap was 0.9 to 2.2 eV wider than the measured one.", "Coordinates of k are in the reciprocal axes of the conventional cell.", "The remaining notes are on the crystal's structure and ground state.", "r²SCAN+U can choose the wrong magnetic order, or give one to a crystal that really has none.", "A U can give moments to a compound with one d electron that really has none, as it does the metal SrVO₃, and VO₂, whose ions really pair."], "caution": "Some of these results are doubtful; see the notes after them.", "structure": {"cell": {"a": 5.295, "b": 5.345, "c": 5.648, "alpha": 61.93, "beta": 62.82, "gamma": 60.61}, "sites": [["Ca", "1a", 0, 0, 0], ["Sc", "1a", 0.217, 0.2121, 0.3458], ["Sc", "1a", 0.7186, 0.7298, 0.8235], ["V", "1a", 0.5182, 0.527, 0.4357], ["O", "1a", 0.1313, 0.7916, 0.6227], ["O", "1a", 0.3564, 0.5729, 0.1585], ["O", "1a", 0.4289, 0.1395, 0.6307], ["O", "1a", 0.5697, 0.912, 0.1523], ["O", "1a", 0.7698, 0.4417, 0.6241], ["O", "1a", 0.9065, 0.3618, 0.1507]], "relaxed_in": "r²SCAN+U (U = 1 eV on V)", "starting_structure": "a calculated one from the Alexandria database"}, "values": {"refractive_index_at_long_wavelengths": 2.04, "electronic_permittivity": 4.17, "refractive_index_at_589_nm": 2.09, "refractive_index_at_589_nm_by_polarisation": {"at 49° from c": 2.05, "at 17° from b": 2.07, "at 25° from a": 2.16}, "birefringence_at_long_wavelengths": 0.105, "birefringence_at_589_nm": 0.114, "abbe_number": 26, "onset_of_direct_absorption_at_1_per_μm_eV": 3.13, "onset_above_band_gap_eV": 0.09, "onset_of_direct_absorption_at_10_per_μm_eV": 4.7, "direct_absorption_at_589_nm_per_μm": 0, "efficiency_of_an_ideal_solar_cell_0.5_μm_thick_by_direct_absorption_percent": 1.8}, "ground_state": {"method": "r²SCAN+U", "program": "dft", "energy_above_hull_meV_per_atom": 94, "magnetic_order": "ferromagnetic", "kind_of_order_is_decided_in_this_method": false}, "notes_on_the_results": {"notes": ["Every transition is moved up by 1.65 eV, which makes the least direct gap 3.11 eV, as in HSE06. The band gap in HSE06 is 3.05 eV, and without phonons nothing is absorbed between the two.", "The transition across r²SCAN+U's least direct gap, at a point near k = (0.58, 0.11, 0.2), is forbidden or nearly so: its Kane energy 2|p|²/m is under 0.01 eV. No transition at that point up to 3.0 eV higher has a mean Kane energy of 1 eV.", "The polarisations' onsets lie close together: their spread, from where one reaches 1 per μm to where all do, is 0.05 eV.", "Up to 10 eV, the mean ε₂, smoothed by 0.1 eV, has peaks of 0.48 at 3.3 eV and 6.2 at 8.2 eV.", "Sunlight (AM1.5G) offers 1.6 mA/cm² above the band gap of 3.05 eV, of which a film 500 nm thick on a mirror, with no reflection at its front, absorbs 0.7 by direct transitions. With only the radiative loss of a perfect absorber with that gap, a film's efficiency would be 1.8%. That is as uncertain as the absorption near the edge.", "The shift exceeds the gap that it corrects, so the strength of the absorption near the edge is uncertain. Where that absorption is strong, the index is uncertain too, even at long wavelengths. In a magnet one shift for all transitions is crude, and those within an ion's own shell, which colour many such crystals, are missing.", "The remaining notes are on the crystal's structure and ground state.", "The magnetic order is undecided, since the lowest states are too close to rank with confidence.", "The gap depends on the order: in r²SCAN+U and on the same k-points, another state, with opposed spins and no net moment, has a gap that is 0.10 eV wider."]}, "run_times": {"this_property": ["HSE06 single point with band energies (10 atoms, 4×4×4 k-mesh, bands at 1 k-point, spin-polarised): 41 s on 16 vCPUs (AMD EPYC).", "r²SCAN+U single point with independent-particle optics, 2 runs (10 atoms, 392 k-points, spin-polarised): 68 s (1 k-point for the optics, 34 empty bands) and 4.3 min (48 empty bands, k·p interpolation between the k-points) on 16 vCPUs (AMD EPYC).", "Together these used 97 vCPU-minutes."]}}